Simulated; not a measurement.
{"formula": "Sr2IrIn3", "space_group": "P6_3/mmc", "property": "optical response and colour of a metal", "method": {"name": "r²SCAN", "program": "dft", "known_error": "In our tests on 21 metals, its reflectance near 633 nm missed the measured one by 4 percentage points in the median, but by 19 to 28 in copper, TiN and AuAl₂, and in an earlier test by 38 in VN."}, "notes": ["The spectrum is that of independent particles, without local fields or spin–orbit coupling. The free electrons' damping isn't calculated, but taken as 0.1 eV. The transitions between bands are smeared by 0.1 eV, and their lifetimes, which would smooth peaks and dips, are left out.", "A reflectance is a flat surface's at normal incidence, and the colour is that of its mirror reflection in daylight. They and ε are means over polarisations. The film is free-standing and has that mean ε, and the sunlight is AM1.5G. The sphere is far smaller than the wavelength, and a value for a range is a mean over photon energy.", "The lowest plasmon is taken as the first energy at which ε₁ rises through zero with an ε₂ under 2, or under 5 if that zero is sharp. The strongest peak of energy loss can lie far higher. Over 8 eV ε₁ often grazes zero, so the plasmon can be many eV wide, and another zero could have counted. Its energy hasn't been tested against measurement."], "values": {"unscreened_plasma_energy_of_free_electrons_eV": 3.4, "least_unscreened_plasma_energy_over_polarisations_eV": 2.79, "polarisation_of_plasmon_and_onset": "across c", "lowest_plasmon_eV": 11.8, "interband_onset_eV": null, "reflectance_percent": {"450 nm": 51, "550 nm": 54, "633 nm": 52, "650 nm": 52}, "permittivity_at_633_nm": {"ε1": 2.4, "ε2": 21}, "interband_ε2": {"0.5 eV": 44, "0.75 eV": 26, "1 eV": 27, "1.25 eV": 21, "1.5 eV": 19, "2 eV": 21, "3 eV": 12, "5 eV": 7.1}, "colour_CIELAB": {"L*": 78, "a*": -2, "b*": 2, "C*": 2}, "sunlight_absorbed_by_an_opaque_piece_percent": 46, "daylight_through_a_10_nm_film_percent": 24, "width_of_hyperbolic_range_eV": 0.0, "absorption_of_a_small_sphere_in_water_um2_per_um3": {"400 to 700 nm": 17, "700 to 1350 nm": 5.9}, "mean_interband_ε2_from_800_to_2500_nm": 26}, "structure": {"cell": {"a": 6.096, "c": 9.36}, "sites": [["Sr", "4f", "1/3", "2/3", 0.0527], ["Ir", "2a", 0, 0, 0], ["In", "6h", 0.8396, 0.6792, 0.25]], "relaxed_in": "r²SCAN", "starting_structure": "a guess, made by putting other elements into a known structure and scaling its cell"}, "ground_state": {"method": "r²SCAN", "program": "dft", "energy_above_hull_meV_per_atom": 58, "magnetic_order": "none"}, "notes_on_the_results": {"notes": ["The free electrons' plasma energy is 3.40 eV (3.7 across c and 2.8 along c). The plasmon is given for light polarised across c, where the crystal conducts best. That polarisation's ε₁ first rises through zero at 1.01 eV, but with an ε₂ of 18 that is too damped to count as a plasmon. The lowest zero that is sharp, or has little loss, is the plasmon at 11.80 eV.", "For light polarised across c, the ε₂ of the transitions between bands is already over 1 at 0.3 eV, the lowest energy that is looked at, so no onset is given. A clear window, in which it stays under 1 just above the plasmon, is looked for only where the plasmon lies under 5 eV.", "At 633 nm, by axis, ε is 3.4 + 26i across c and 0.38 + 12i along c. Depending on the polarisation, it reflects 56% across c and 45% along c, a contrast of 11 points.", "The absorption of a small sphere of it in water has no strong, clear peak between 0.5 and 5 eV, but rises to 71 μm² per μm³ by 5 eV. The sphere's plasmon needs ε₁ near −3.5 and a small ε₂.", "From 2.11 eV to 3.01 eV, ε₁ is negative for one polarisation and positive for another, and that is the widest of several such stretches. But to count as hyperbolic it has to be larger in size than ε₂ in both, and no such range is 0.05 eV wide. Within that stretch it comes nearest at 2.60 eV, where ε is −7.6 + 13i across c and 8.6 + 14i along c."]}, "run_times": {"this_property": ["r²SCAN single point with independent-particle optics (12 atoms, 245 k-points, 192 bands, k·p interpolation between the k-points): 90 s on 4 vCPUs (AMD EPYC)."]}}